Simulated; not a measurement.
{"formula": "PbWO4", "space_group": "I4_1/a", "property": "the electronic and static permittivities, Born charges and optical vibrations at Γ", "method": {"name": "the dielectric response, starting from the crystal as relaxed in BLYP", "program": "our DFT code", "run_in": "BLYP", "as_run": ["Our DFT code calculated the response to a field and the vibrations at Γ by perturbation theory in BLYP, for the relaxed crystal."], "by_quantity": ["birefringence: BLYP, of the electrons alone, at long wavelengths; in size", "refractive index: BLYP, of the electrons alone, at long wavelengths"], "in_general": "Perturbation theory gives the electronic permittivity and, except in most magnets, the Born charges. Where it can't take the ground state's functional, another stands in. Harmonic vibrations give the ions' part. Against measurements, r²SCAN's electronic permittivity was typically 5% off (HSE06's 2%), at worst 31% high or 66% low, and the top frequency 3%. Across 120 crystals, r²SCAN's static permittivity was typically 4% off below 20, and 21% above. Our DFT code gives the electrons' response and force constants. A repeat uses VASP. Our own scripts take slopes where runs give only forces or Berry phases, impose symmetry and sum rules, find the modes, and apply Gonze and Lee's formulas."}, "notes": ["Our DFT code calculated the response to a field and the vibrations at Γ by perturbation theory in BLYP, for the relaxed crystal."], "structure": {"origin_choice": 2, "cell": {"a": 5.607, "c": 12.478}, "sites": [["Pb", "4a", 0, 0.25, 0.125], ["W", "4b", 0, 0.25, 0.625], ["O", "16f", 0.1346, 0.0169, 0.705]], "relaxed_in": "BLYP", "starting_structure": "a measured one from the Crystallography Open Database"}, "values": {"electronic_permittivity": 4.55, "static_permittivity": 40.2, "refractive_index": 2.132, "birefringence": 0.063, "lowest_optical_vibration_at_Γ_in_cm⁻¹": 38, "highest_vibration_at_Γ_without_the_longitudinal_shift_in_cm⁻¹": 873, "highest_vibration_at_Γ_with_the_longitudinal_shift_in_cm⁻¹": 873}, "notes_on_the_results": {"notes": ["Electronic permittivity ε∞, with the ions held: 4.64 in the plane of a and b and 4.37 along c, with a mean of 4.55. Well below the gap and above the vibrations, the mean gives a refractive index of 2.132, and the birefringence is 0.063, with the lower index for a field along c.", "Born charges in e, as means over directions: Pb +3.77, W +4.49, O −2.06 (principal values −3.89, −1.45 and −0.85).", "Static permittivity, with the ions free and the cell held: 33.4 in the plane of a and b and 53.9 along c, with a mean of 40.2. Of the 35.7 that the ions add to the mean, 17.5 comes from the vibration at 57 cm⁻¹ (kinetic energy 47% Pb, 30% W and 23% O) and 15.7 from that at 38 cm⁻¹ (54% Pb, 34% W and 11% O). The polar vibrations' mean frequency, weighted by what each adds and taken over inverse squares, is 47 cm⁻¹.", "Optical vibrations at Γ, without the longitudinal shift, run from 38 to 873 cm⁻¹, and number 33. The lowest one's kinetic energy is 54% Pb, 34% W and 11% O, and the highest one's 100% O. With the field that a long polar wave brings, the polar vibrations reach 837 cm⁻¹ at most, so the highest frequency is still the 873 of one that isn't polar."]}, "run_times": {"this_calculation": ["Our DFT code, BLYP DFPT Γ-point phonons, permittivity and Born charges with their ground state (12 atoms, 4×4×4 k-mesh, 4×4×4 k-mesh for the field's response in a reduced basis): 3.4 min on 16 vCPUs (Intel Xeon)."]}}